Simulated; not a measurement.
{"formula": "YHO", "space_group": "F-43m", "property": "band gap", "method": {"name": "HSE06, without phonons or spin–orbit coupling, but for the values that name the coupling", "program": "dft", "known_error": "In our tests on crystals other than halides to which it gave 4 to 6 eV, HSE06 missed 14 measured band gaps by 0.4 eV on average, nearly always too narrow, and 28 edges of absorption by as much, either way."}, "notes": ["HSE06's band edges were sought on its k-mesh, at points where the ground state's bands lie at or near their edges, and where its own levels pointed to a narrower gap. So a place that symmetry doesn't fix is usually taken from those bands, and is only rough.", "Coordinates of k are in the reciprocal axes of the conventional cell."], "structure": {"cell": {"a": 5.277}, "sites": [["Y", "4a", 0, 0, 0], ["O", "4c", 0.25, 0.25, 0.25], ["H", "4d", 0.75, 0.75, 0.75]], "relaxed_in": "r²SCAN", "starting_structure": "a calculated one from the Open Quantum Materials Database"}, "values": {"band_gap_eV": 4.97, "gap_type": "indirect", "valence_top_at": "near k = (0.37, 0.37, 0.37)", "conduction_bottom_at": "near k = (0.52, 0, 0)", "least_direct_gap_eV": 5.46, "least_direct_gap_at": "near k = (0.5, 0, 0)", "band_gap_with_spin_orbit_eV": 4.97}, "measured": ["Measured on YHO (fcc): optical gap 3.6 eV (film, direct allowed transitions, approximate value)."], "ground_state": {"method": "r²SCAN", "program": "dft", "energy_above_hull_meV_per_atom": 0, "band_gap_eV": 4.16, "magnetic_order": "none"}, "notes_on_the_results": {"notes": ["Spin–orbit coupling doesn't change the gap in r²SCAN on this structure, and so is taken not to change HSE06's."]}, "run_times": {"this_property": ["HSE06 single point with band energies (3 atoms, 5×5×5 k-mesh, bands at 6 k-points): 4 s on 16 vCPUs (Intel Xeon).", "r²SCAN+SOC single point with band energies (3 atoms, 6×6×6 k-mesh, with a search for the band edges over many further k-points): 4 s on 4 vCPUs (AMD EPYC).", "Together these used 80 vCPU-seconds.", "Of these, the runs added for a study of the band edges with spin–orbit coupling (methods run: r²SCAN+SOC) used 16 vCPU-seconds.", "A calculation may also rest on runs that weren't added for it."]}}